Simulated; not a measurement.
{"series": "Crystals of Al and Ta", "what_changes": "the composition, and with it the structure", "about": "These values are gathered from the members' own records, and the series may have further members that aren't given here. A pair of members is compared in the methods that have both. The methods disagree on it if two put it in opposite orders, each by more than any stated margin, and it's otherwise too close to tell if one is within that margin. Signs are counted likewise. A percentage is null where the mean size is within the margin. Agreement between methods doesn't show that they're right.", "quantities": [{"quantity": "the static energy of formation from the elements, in eV an atom", "methods_and_checks": ["Plane-wave PAW DFT, with no Hubbard U or spin–orbit coupling. rev-vdW-DF2 made the structures, and the other functionals are single points on those. Each energy had a search for lower electronic states, and is extrapolated to no smearing. optB88-vdW is close kin to rev-vdW-DF2, so their agreement shows little, and RPBE has no dispersion, which leaves layered and molecular crystals strained or unbound. Against 26 measured enthalpies of formation of silicides and aluminides, the mean absolute error was 0.032 eV an atom (5.9% of the mean size) in rev-vdW-DF2, 0.046 (8.6%) in r²SCAN+rVV10, 0.049 (9.1%) in optB88-vdW and 0.026 (4.8%) in RPBE. In rev-vdW-DF2, 226 differences between them of over 0.1 eV an atom (0.29 on average) were 15% off, and 100% had the right sign. So rev-vdW-DF2 met our pass mark (0.07 eV an atom and 15%, with differences under 50% off and 85% right in sign). Other solids weren't checked."], "members": [{"member": "Al3Ta in I4/mmm (139)", "rev-vdW-DF2": -0.316, "r²SCAN+rVV10": -0.367, "optB88-vdW": -0.321, "RPBE": -0.311}, {"member": "Ta2Al in P4_2/mnm (136)", "rev-vdW-DF2": -0.236, "r²SCAN+rVV10": -0.296, "optB88-vdW": -0.233, "RPBE": -0.252}], "agreement": {"margin": 0.01, "all methods": {"on_each_member's_sign": {"agree": 2, "disagree": 0}, "on_each_pair's_order": {"agree": 1, "disagree": 0}}, "r²SCAN+rVV10 against rev-vdW-DF2": {"on_each_member's_sign": {"agree": 2, "disagree": 0}, "on_each_pair's_order": {"agree": 1, "disagree": 0}, "mean_difference": -0.0555, "mean_absolute_difference_as_percent_of_the_mean_size": 20.1, "mean_absolute_difference_in_changes_between_members_as_percent_of_their_mean_size": 11.3}, "optB88-vdW against rev-vdW-DF2": {"on_each_member's_sign": {"agree": 2, "disagree": 0}, "on_each_pair's_order": {"agree": 1, "disagree": 0}, "mean_difference": -0.001, "mean_absolute_difference_as_percent_of_the_mean_size": 1.4, "mean_absolute_difference_in_changes_between_members_as_percent_of_their_mean_size": 10.0}, "RPBE against rev-vdW-DF2": {"on_each_member's_sign": {"agree": 2, "disagree": 0}, "on_each_pair's_order": {"agree": 1, "disagree": 0}, "mean_difference": -0.0055, "mean_absolute_difference_as_percent_of_the_mean_size": 3.8, "mean_absolute_difference_in_changes_between_members_as_percent_of_their_mean_size": 26.3}}}]}